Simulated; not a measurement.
{"formula": "MnPt4Al3", "space_group": "R-3m", "property": "plasma frequency and Fermi velocity", "method": {"name": "r²SCAN", "program": "The DFT code and BoltzTraP2 26.3.1", "known_error": "In our tests on 28 metals, its plasma frequencies missed the measured ones by 13% in the median and were mostly too high, most of all in the magnets Fe and FeSn, at 1.7 and 2.6 times the measured."}, "notes": ["BoltzTraP2 interpolated the bands from 208 irreducible k-points. The sums over the Fermi surface are at 300 K, without spin–orbit coupling. The plasma frequency is Drude's, unscreened. All electrons are taken to have one mean free path λ, which isn't calculated. Correlations that make electrons heavier are left out.", "These are the figures of the magnetic order that is given, and can change much with that order.", "The remaining notes are on the crystal's structure and ground state.", "r²SCAN can give a metal moments that are too large, or that the real one lacks, and can choose the wrong order."], "caution": "The crystal's structure or ground state is in some doubt; see the notes after the results.", "structure": {"cell": {"a": 4.327, "c": 21.642}, "sites": [["Mn", "3a", 0, 0, 0], ["Pt", "6c", 0, 0, 0.1292], ["Pt", "6c", 0, 0, 0.3849], ["Al", "3b", 0, 0, 0.5], ["Al", "6c", 0, 0, 0.2548]], "relaxed_in": "r²SCAN", "starting_structure": "a calculated one from the Alexandria database"}, "values": {"plasma_frequency_eV": 5.78, "rms_fermi_velocity_1e5_m_per_s": 8.2, "resistivity_times_mean_free_path_1e-16_ohm_m2": 12.6, "lowest_plasma_frequency_eV": 4.68, "highest_plasma_frequency_eV": 6.26, "resistivity_times_mean_free_path_along_best_axis_1e-16_ohm_m2": 10.9, "resistivity_times_mean_free_path_along_worst_axis_1e-16_ohm_m2": 18.4, "spin_polarisation_of_current_percent": 17}, "ground_state": {"method": "r²SCAN", "program": "dft", "energy_above_hull_meV_per_atom": 81, "magnetic_order": "ferromagnetic", "kind_of_order_is_decided_in_this_method": false}, "notes_on_the_results": {"notes": ["The plasma frequency is 6.26 eV in the ab plane and 4.68 along c, with a root mean square of 5.78.", "The resistivity times λ is 10.9 × 10⁻¹⁶ Ω m² in the ab plane and 18.4 along c, with a harmonic mean of 12.6.", "The mean plasma frequency is 4.42 eV for the majority spin and 3.73 eV for the minority spin, which add in squares. In these sums the two spins have 0.15 and 0.13 states per eV and atom, with root-mean-square velocities of 8.65 and 7.69 × 10⁵ m/s. With one relaxation time, the current's spin polarisation is 17%, in favour of the majority spin.", "The remaining notes are on the crystal's structure and ground state.", "The magnetic order is undecided, since the lowest states are too close to rank with confidence.", "A non-collinear magnetic order, of which none was calculated, is likely to be lower."]}, "run_times": {"this_property": ["r²SCAN single point with band energies, 3 runs (8 atoms, 864 k-points, spin-polarised): from 10 s (bands at 320 k-points) to 17 s (bands at 88 k-points) on 16 vCPUs, summing to 40 s.", "BoltzTraP2, band interpolation and Boltzmann transport, 2 runs (8 atoms, 10 bands): 23 s (208 irreducible k-points) and 27 s (88 irreducible k-points) on 4 vCPUs (AMD EPYC).", "Together these used 14 vCPU-minutes."]}}